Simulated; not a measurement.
{"formula": "Nb2Cr3Si", "space_group": "P6_3/mmc", "property": "relaxed structure and formation energy", "method": {"name": "r²SCAN", "program": "dft", "known_error": "On alloys and other crystals with few anions or none in our tests, it missed measured formation enthalpies by 0.05 eV per atom and volumes by 1.5% on average. Its competing phases and elements may have used any of our builds. Put on one zero, their energies agreed within 0.13 meV per atom in nine of ten, but about one magnetic run in fifty ended in another state."}, "notes": ["A learned potential took the relaxation's first steps, and DFT finished it. No distortion of lower symmetry was looked for, except any that an order of spins or orbitals brings, so the crystal may be unstable against one.", "The hull is built from a list of measured and predicted phases of these elements, in the same method. Most of those were relaxed by a learned potential and then loosely by DFT, which in a few left the potential's cell as it was.", "In our tests the cohesive energies of 22 transition metals missed by 0.4 eV per atom on average, and a compound carries its elements' errors in proportion.", "The states at the Fermi level are averaged over about 0.1 eV.", "The formation energy is relative to bcc Nb, antiferromagnetic bcc Cr and diamond Si.", "Our list of phases has no other structure of this formula, so none was compared.", "r²SCAN puts the magnetic metals Cr, Fe and Co too low in energy beside many of their compounds, so one that has been made can seem unstable, most of all where that element is among its competing phases. In our tests, the formation energies of CoSb, Co₂P, Zr₂Co, HfCo₂, FeGe, FeSi and Cr₃Si lay about 0.1 to 0.2 eV per atom above measured ones, but those of Pt's alloys with Cr or Fe (CrPt₃, FePt, FePt₃ and Fe₃Pt) lay about as far below."], "values": {"formation_energy_eV_per_atom": -0.234, "energy_above_hull_meV_per_atom": 94, "cohesive_energy_eV_per_atom": 4.9, "band_gap_eV": 0.0, "states_at_fermi_level_per_eV_per_atom": 0.38, "unenhanced_sommerfeld_coefficient_mJ_per_K2_per_mol_of_atoms": 0.89, "density_g_per_cm3": 7.48, "volume_Å3_per_atom": 13.68, "magnetic_order": "none", "dimensions_of_bonding": 3, "is_polar": false, "nearest_neighbours_Å": {"Cr–Cr": 2.34, "Cr–Si": 2.49, "Nb–Si": 2.84}, "neighbours": {"Nb": "3 Si at 2.84 Å, 9 Cr (6 at 2.85 and 3 at 2.89 Å) and 4 Nb (3 at 2.98 and 1 at 3.01 Å)", "Cr": "4 Cr (2 at 2.34 and 2 at 2.49 Å), 2 Si at 2.49 Å and 6 Nb (4 at 2.85 and 2 at 2.89 Å) [icosahedron]", "Si": "6 Cr at 2.49 Å and 6 Nb at 2.84 Å [icosahedron]"}, "lowest_mixture_of_other_formulas": [{"formula": "Cr", "share_of_atoms": 0.5}, {"formula": "Nb5Si3", "space_group": "I4/mcm", "share_of_atoms": 0.444, "formation_energy_eV_per_atom": -0.738, "structure_is_from": "the Materials Project"}, {"formula": "Nb", "share_of_atoms": 0.056}], "energy_above_that_mixture_meV_per_atom": 94}, "structure": {"cell": {"a": 4.83, "c": 8.124}, "sites": [["Nb", "4f", "1/3", "2/3", 0.0647], ["Cr", "6h", 0.8281, 0.6562, 0.25], ["Si", "2a", 0, 0, 0]], "relaxed_in": "r²SCAN", "before_relaxation": {"source": "a calculated one from the Open Quantum Materials Database", "space_group": "P6_3/mmc", "cell": {"a": 4.846, "c": 8.131}, "sites": [["Nb", "4f", "1/3", "2/3", 0.0645], ["Cr", "6h", 0.8277, 0.6554, 0.25], ["Si", "2a", 0, 0, 0]]}}, "notes_on_the_results": {"notes": ["The relaxed crystal is itself among the listed phases, one from OQMD.", "No lower state came from starting with parallel or opposed spins."]}, "run_times": {"relaxation_and_ground_state": ["The learned potential PET-OMat, first guess at the structure, which DFT may not use (12 atoms): 10 s on 4 vCPUs (AMD EPYC).", "r²SCAN single point, 10 runs (12 atoms): from 10 s (75 k-points, spin-polarised) to 27 s (245 k-points, spin-polarised, light settings) on 4 vCPUs (AMD EPYC), summing to 3.0 min.", "r²SCAN single point, 10 runs (spin-polarised, light settings): from 8 s (12 atoms, 245 k-points) to 56 s (24 atoms, 120 k-points) on 16 vCPUs (AMD EPYC), summing to 4.0 min.", "r²SCAN relaxation, 5 runs (12 atoms, 320 k-points): from 8 s (6 steps) to 52 s (spin-polarised, 8 steps) on 16 vCPUs (AMD EPYC), summing to 2.8 min.", "r²SCAN single point with band energies (12 atoms, 320 k-points, bands at 128 k-points): 11 s on 16 vCPUs (AMD EPYC).", "Together these used 2.1 vCPU-hours."]}}